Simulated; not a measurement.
{"formula": "BaTiF6", "space_group": "R-3m", "property": "point defect", "of": {"defect": "interstitial Ba"}, "method": {"name": "r²SCAN supercell at one k-point, searched from several starting structures in PBEsol, corrected for its size, and set against HSE06's band edges", "program": "VASP 6.6.1, with our DFT code for the band edges and the permittivity, and pydefect 0.10.1 for the correction", "known_error": "This sort of defect wasn't checked systematically, but donors' levels deeper than 0.1 eV were 0.4 eV from measured ones on average, and anion vacancies' 0.6 eV; formation energies were 0.5 eV off for Schottky and Frenkel pairs, nearly all in halides, and a like calculation of neutral oxygen vacancies was 0.8 eV off."}, "notes": ["Charges from +2 to 0 were calculated, in a supercell of 64 atoms whose images lie 9.8 Å apart. There, at one mean-value k-point, away from Γ, VASP relaxed four defect structures with PBEsol, and then, with r²SCAN, the best at each charge that the defect held. A relaxation stops, often at its first step in the second functional, once it is predicted to gain under 4 meV more in the first or 8 meV in the second, and that gain is counted. One that runs out of steps may have up to 50 meV left. The size correction (after Kumagai and Oba) uses a static permittivity of 9.7 to 12.2 by axis.", "Only its likeliest places were calculated, so a lower one may have been missed.", "The remaining notes are on the crystal's structure and ground state.", "The gap of a halide in r²SCAN is typically 25 to 35% too narrow, by our tests."], "caution": "Some of these results are doubtful; see the notes after them.", "structure": {"cell": {"a": 7.408, "c": 7.224}, "sites": [["Ba", "3a", 0, 0, 0], ["Ti", "3b", 0, 0, 0.5], ["F", "18h", 0.1163, 0.8837, 0.6562]], "relaxed_in": "r²SCAN", "starting_structure": "a calculated one from the Materials Project"}, "values": {"stable_charges": null, "transition_levels": null, "formation_energy_with_fermi_level_at_valence_band_top_eV": null, "formation_energy_with_fermi_level_in_mid_gap_eV": null}, "ground_state": {"method": "r²SCAN", "program": "our DFT code", "energy_above_hull_meV_per_atom": 0, "magnetic_order": "none"}, "notes_on_the_results": {"notes": ["The band edges are HSE06's, by our DFT code, 6.7 eV apart. Aligned by the mean electrostatic potential, HSE06's valence-band top lies 1.05 eV below r²SCAN's, and its conduction-band bottom 0.65 eV above r²SCAN's, whose gap is 5.01 eV with the supercell's settings. Unless it is said below, a deep level stays put while those edges move, so its depth changes by that edge's shift.", "The defect's levels aren't settled, since at a charge of 0 a run didn't finish or didn't settle, and at a charge of +2 the whole cell rearranged.", "These further numbers aren't settled. A state at a charge of +2 isn't counted, since the whole cell rearranged. r²SCAN has only that state, and so no level. The formation energy in mid-gap is then −0.43 eV, under the conditions of growth that favour the defect most."]}, "run_times": {"this_property": ["Our DFT code, r²SCAN single point (8 atoms, 100 k-points): 6 s on 4 vCPUs (AMD EPYC).", "Our DFT code, HSE06 single point with band energies (8 atoms, 54 k-points, bands at 1 k-point): 15 s on 16 vCPUs (AMD EPYC).", "Our DFT code, r²SCAN single point with band energies (8 atoms, 160 k-points, bands at 4 k-points): 6 s on 4 vCPUs (AMD EPYC).", "Our DFT code, r²SCAN DFPT Γ-point phonons, permittivity and Born charges with their ground state (8 atoms, 100 k-points, further k-points of its own for the field's response): 16 s on 16 vCPUs (AMD EPYC).", "pydefect, finite-size charge corrections, 3 runs: 2 s each on 4 vCPUs, summing to 6 s.", "Its runs, timed or not, include those on the perfect crystal, and any on an element, but not those behind its hull of competing phases."]}}